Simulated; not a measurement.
{"property": "adsorption energy beyond DFT", "adsorbate": "SiH4", "adsorbate_name": "silane", "adsorbate_formula": "H4Si", "surface": "θ-TaN(0001), with a full layer of NH in the places of the next N", "series": ["Adsorption of the hydrides of Si, P, S and Cl on θ-TaN(0001), with a full layer of NH in the places of the next N, changing the element", "Adsorption of the chlorosilanes on θ-TaN(0001), with a full layer of NH in the places of the next N, changing the number of Cl", "Adsorption of the dimethylaminosilanes on θ-TaN(0001), with a full layer of NH in the places of the next N, changing the number of amino groups", "Adsorption of the compounds SiX4 on θ-TaN(0001), with a full layer of NH in the places of the next N, changing the ligands", "Adsorption of SiH4 on NHx-ended nitrides, changing the nitride"], "definition": "The energy of the slab with one adsorbate, less those of the relaxed clean slab and the free adsorbate, so that a negative one means binding. It has no zero-point, thermal or spin–orbit term.", "slab": "The slab was cut from the bulk crystal, with 7 atomic layers, and Ta outermost on both sides. The lowest 3 are held at the bulk's places. Its cell has 48 Ta, 48 N and 12 H, and one adsorbate on one side, which is 1.12 per nm².", "structures": "A value beyond DFT is from single points on r²SCAN+rVV10's lattice and structures, and not at its own minimum. The structure with the adsorbate is the lowest found in which it stays whole, from poses that learned potentials proposed. No atom of it is within bonding distance of the surface, and it has no ordinary hydrogen bond.", "methods": {"RPA": "Exact exchange and the RPA's correlation on PBEsol's orbitals, with PAW, cutoffs of 570 eV for the orbitals and 200 eV for the response, and the DFT code's own corrections for that cutoff and for the mesh. It takes the whole slab, without spin, in a cell 28 Å high, with a shifted 2×2 mesh, and the free adsorbate in a box. The slab has Fermi–Dirac smearing of 0.1 eV.", "the functionals": "Plane-wave PAW DFT, with a dipole correction and Gaussian smearing of 0.2 eV, extrapolated to none. r²SCAN+rVV10 relaxed the slabs at a cutoff of 570 eV with a shifted 2×2 mesh, and their energies are single points with a shifted 3×3 mesh. rev-vdW-DF2 and vdW-DF2 each relaxed the lowest structure and its references again, with no search of its own (so a looser form may be lower in it) and with the slab scaled to its own lattice, at 510 eV (570 for vdW-DF2). The free adsorbate is in a box, at Γ with 0.01 eV of smearing. The DFT code's cutoffs are the middle of a smooth edge, and its single points have its search for lower electronic states. The slab's runs have no spin."}, "known_errors": {"beyond DFT": "This sort of face and adsorbate is unchecked against measurements. In tests of convergence alone, a finer mesh or a higher response cutoff moved the RPA by 0.01 eV (1%) on average.", "the functionals": "This sort of face wasn't checked against measurements. On others r²SCAN+rVV10 mostly bound small adsorbates too strongly, with mean errors of 23% for atoms, radicals and CO on bare metals, 31% for other molecules there and 41% on bare conducting compounds. Against the RPA on its own structures, on Cu, Ru, Mo and TiN, r²SCAN+rVV10 bound molecules more strongly by 0.42 eV on average (44%, in 38 cases), and atoms and radicals by 0.45 eV (12%, in 17). rev-vdW-DF2 did so by 21% and 13%. In 70 random cases, two searches that were at least as thorough as this one differed by over 0.05 eV in five (by up to 1.2 eV, or about 50%), and in a sixth only one of them found a minimum with the molecule whole. So a lower structure is missed in a few per cent or more. In 25 cases, 1.3 to 2 times the area moved the energy by 0.02 eV on average (1%), and 0.19 at most. On ten metallic faces two more held layers moved CO's and O's energies by 0.06 eV on average (2%), and by 0.13 at most."}, "notes": ["θ-TaN has the structure of WC, and isn't the usual hexagonal phase, ε. Barrier films are mostly cubic or amorphous. The full, ordered layer is an idealised ending."], "adsorption_energy_eV": {"RPA": -0.16, "r²SCAN+rVV10": -0.22, "rev-vdW-DF2": -0.2, "vdW-DF2": -0.22}, "agreement": "All the methods agree on the sign.", "structure": {"about": "In Å, from the slab's nearest atom, with z along the outward normal.", "cell_ang": [[10.15, 0.0, 0.0], [-5.075, 8.79, 0.0], [0.0, 0.0, 28.0]], "adsorbate": ["Si 0.86 -1.50 2.40", "H 1.55 -0.29 1.90", "H 1.56 -2.71 1.90", "H -0.54 -1.50 1.90", "H 0.86 -1.50 3.88"], "nearest_atoms_of_the_slab": ["H 0.00 0.00 0.00", "H 0.00 -2.99 0.00", "H 2.59 -1.50 0.00", "H -2.52 -1.50 0.00", "H 2.55 -4.43 0.00", "H 2.55 1.43 0.00", "N 0.01 -0.03 -1.01", "N 0.01 -2.97 -1.01", "N 2.56 -1.50 -1.01", "N -2.52 -1.50 -1.01", "N 2.55 1.43 -1.01", "N 2.55 -4.43 -1.01"]}, "run_times": ["the RPA on PBEsol's orbitals, in the DFT code, 2 runs (108 to 113 atoms): 219 to 225 s each on one H200.", "the RPA on PBEsol's orbitals, for the free adsorbate, in the DFT code (5 atoms): 13 s on one H200."]}